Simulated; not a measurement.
{"formula": "NaCaNpBr6", "space_group": "P-31c", "property": "magnetic ordering temperature, exchange couplings and magnons", "method": {"name": "r²SCAN+U (U = 1 eV on Np) fit to collinear orders' energies, with a classical Monte Carlo", "program": "The DFT code and UppASD 6.0.2", "known_error": "Our tests had too few crystals with such spins to give its error."}, "notes": ["These values belong to the calculated collinear order, which may well not be the real one, and another order would have others.", "The couplings are from the energies of collinear orders, with the relaxed crystal held. 9 runs were made, in cells of up to 36 atoms. The k-meshes have 9 to 18 points.", "The remaining notes are on the crystal's structure and ground state.", "The ground state's moments on neptunium are the spins alone, without the orbital moments that spin–orbit coupling brings. The real moments on neptunium, and their order, may be quite different, or they may vanish.", "With spin–orbit coupling a gap in r²SCAN+U is usually too narrow, so it needn't be nearer the real one than the gap without.", "r²SCAN+U can choose the wrong magnetic order, or give one to a crystal that really has none."], "caution": "Some of these results are doubtful; see the notes after them.", "structure": {"cell": {"a": 7.406, "c": 12.966}, "sites": [["Na", "2b", 0, 0, 0], ["Ca", "2c", "1/3", "2/3", 0.25], ["Np", "2d", "2/3", "1/3", 0.25], ["Br", "12i", -0.0023, 0.3438, 0.627]], "relaxed_in": "r²SCAN+U (U = 1 eV on Np)", "starting_structure": "a calculated one from the Alexandria database"}, "values": {"curie_temperature_K": null}, "ground_state": {"method": "r²SCAN+U", "program": "dft", "energy_above_hull_meV_per_atom": 27, "magnetic_order": "ferromagnetic", "kind_of_order_is_decided_in_this_method": false}, "notes_on_the_results": {"notes": ["Because of the f moments of Np, none of the figures below is given as a value.", "They are fitted to E = −Σ J e·e over pairs of unit vectors, so a positive J favours parallel spins. There are 2 couplings, out to 7.8 Å, which take in those of longer bonds. The fit misses the energies by 0.00 meV per spin, where those energies span 0.05 meV per spin. The spins are Np 4.0 μB, by the orders' net moments. Spin–orbit coupling is left out, and the functional describes the f moments of Np badly, so what follows may be far from the truth.", "No coupling reaches 0.01 meV, so its spins are as good as free, and there are no values.", "The remaining notes are on the crystal's structure and ground state.", "The magnetic order is undecided, since the lowest states are too close to rank with confidence. The spins lie 7.4 Å or more apart and hardly couple, so they would be paramagnetic at all but the lowest temperatures."]}, "run_times": {"this_property": ["r²SCAN+U single point, 2 runs (18 atoms, 18 k-points, spin-polarised): 78 to 90 s each on 4 vCPUs (Intel Xeon).", "r²SCAN+U single point, 7 runs (36 atoms, spin-polarised): from 25 s to 81 s (both of those: 9 k-points) on 16 vCPUs (Intel Xeon), summing to 5.9 min.", "Together these used 1.8 vCPU-hours."]}}